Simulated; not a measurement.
{"formula": "Li3Sc2NpS6", "space_group": "C2/m", "property": "effective masses", "method": {"name": "r²SCAN without spin–orbit coupling or phonons, as the bare bands' conductivity masses, averaged over each edge's carriers at 300 K", "program": "The DFT code and BoltzTraP2 26.3.1"}, "notes": ["A carrier's mass is the harmonic mean over directions.", "The distance to the next band is the least at one k-point, among the states within 0.1 eV of the edge.", "The masses are averaged over magnetic domains.", "The moments are held in their order, which a real crystal may have lost at 300 K. Another order, even of nearly the same energy, can halve or double a heavy mass.", "In reality an actinide's 5f bands are much changed by spin–orbit coupling and by correlation, which are left out, so the figures for any edge that is made of them are only a rough guide.", "The remaining notes are on the crystal's structure and ground state.", "A partly filled 5f shell has several states in r²SCAN, and a calculation can end in one that is up to 0.1 eV per atom above the lowest, with another gap and another ranking of the magnetic orders.", "The ground state's moments on neptunium are the spins alone, without the orbital moments that spin–orbit coupling brings. The real moments on neptunium, and their order, may be quite different, or they may vanish.", "r²SCAN puts the filled 5f levels of neptunium too high and the empty ones too low, so the real gap may be much wider than r²SCAN's.", "r²SCAN can choose the wrong magnetic order, or give one to a crystal that really has none."], "caution": "Some of these results are doubtful; see the notes after them.", "structure": {"cell": {"a": 6.601, "b": 11.434, "c": 6.496, "beta": 109.67}, "sites": [["Li", "2a", 0, 0, 0], ["Li", "4g", 0, 0.3282, 0], ["Sc", "4h", 0, 0.1661, 0.5], ["Np", "2d", 0, 0.5, 0.5], ["S", "4i", 0.229, 0, 0.7459], ["S", "8j", 0.2431, 0.1761, 0.2572]], "relaxed_in": "r²SCAN", "starting_structure": "a calculated one from the Alexandria database"}, "values": {"electron_mass_mₑ": 0.66, "electron_masses_by_direction_mₑ": {"along b": 0.58, "at 9° from the normal to the bc plane": 0.6, "at 9° from c": 0.85}, "electron_density_of_states_mass_mₑ": 1.1, "effective_density_of_conduction_states_at_300_K_per_cm3": 2.9e+19, "distance_to_the_next_conduction_band_of_its_spin_eV": 0.01, "hole_mass_mₑ": 5.3, "hole_masses_by_direction_mₑ": {"along b": 3.2, "at 5° from the normal to the bc plane": 5.0, "at 5° from c": 17}, "hole_density_of_states_mass_mₑ": 4.7, "effective_density_of_valence_states_at_300_K_per_cm3": 2.6e+20, "distance_to_the_next_valence_band_of_its_spin_eV": 0.03}, "ground_state": {"method": "r²SCAN", "program": "dft", "energy_above_hull_meV_per_atom": 26, "magnetic_order": "antiferromagnetic"}, "notes_on_the_results": {"notes": ["The gap of these bands, 0.65 eV, is well under HSE06's, 1.55, so their edges may be other states than the real ones, or have other shapes.", "The magnetic cell is twice as large as the crystal's primitive cell. That folds the bands, so the next band can be the same one, brought from another wavevector."], "on_the_method": {"known_error": "We have no test on magnets or on bands as narrow as its holes', whose masses depend strongly on the functional, and whose real carriers often hop as small polarons."}}, "run_times": {"this_property": ["r²SCAN single point with band energies, 5 runs (24 atoms, 96 k-points, spin-polarised): from 7.7 min (bands at 263 k-points) to 15 min (bands at 282 k-points) on 16 vCPUs (Intel Xeon), summing to 58 min.", "BoltzTraP2, band interpolation and Boltzmann transport (24 atoms, 14 bands, 571 irreducible k-points): 11 s on 4 vCPUs (AMD EPYC).", "Together these used 15 vCPU-hours."]}}